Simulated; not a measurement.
{"formula": "CaV(CO3)2", "space_group": "R-3", "property": "dielectric response", "method": {"name": "r²SCAN+U (U = 1 eV on V) finite displacements for the vibrations and the Born charges, by forces and Berry phases, and HSE06 perturbation theory for the electronic permittivity, at 0 K, in its magnetic order", "program": "dft", "known_error": "In our tests of this method on magnetic insulators in which HSE06 gave a value, most of them with a U, the electronic permittivity was typically 5% from the measured one (12 crystals, whose mean errors reached 10%), and the static one typically 7% (15, many measured at room temperature, whose mean errors reached 21%)."}, "notes": ["Perturbation theory here doesn't take r²SCAN with spin, so the electronic permittivity is HSE06's, on the same structure.", "The indices and the reflectance, at normal incidence, hold well below the gap and above the vibrations, and the polarisability is by Clausius and Mossotti's relation. A single permittivity is a mean over directions, and the single index and the reflectance follow from the mean electronic permittivity. The principal indices are listed lowest first, and the birefringence is their spread.", "Tensors have x along a and y in the plane of a and b, and a Born tensor is that of the atom at its site's listed position, with a row for each direction of the field.", "The listed frequencies are harmonic, at Γ and transverse, with each degenerate set given once. Stability away from Γ wasn't calculated.", "The remaining notes are on the crystal's structure and ground state.", "In our tests on oxides, the gap in r²SCAN with a U missed measured ones by 0.5 eV on average, and was about as often too wide as too narrow.", "r²SCAN+U can choose the wrong magnetic order, or give one to a crystal that really has none."], "caution": "The crystal's structure or ground state is in some doubt; see the notes after the results.", "structure": {"cell": {"a": 4.872, "c": 16.019}, "sites": [["Ca", "3a", 0, 0, 0], ["V", "3b", 0, 0, 0.5], ["C", "6c", 0, 0, 0.2438], ["O", "18f", 0.0224, 0.2744, 0.2447]], "relaxed_in": "r²SCAN+U (U = 1 eV on V)", "starting_structure": "a calculated one from the Open Quantum Materials Database"}, "values": {"static_permittivity": 6.75, "electronic_permittivity": 2.89, "ionic_permittivity": 3.86, "refractive_index": 1.7, "principal_refractive_indices": [1.56, 1.766, 1.766], "birefringence": 0.206, "reflectance_below_the_gap": 0.067, "electronic_polarisability_Å3_per_formula_unit": 10.1, "static_permittivity_tensor": [[7.4, 0, 0], [0, 7.4, 0], [0, 0, 5.44]], "electronic_permittivity_tensor": [[3.12, 0, 0], [0, 3.12, 0], [0, 0, 2.43]], "born_charges_e": [{"site": "Ca", "mean": 2.53, "tensor": [[2.49, 0.18, 0], [-0.18, 2.49, 0], [0, 0, 2.61]]}, {"site": "V", "mean": 2.09, "tensor": [[2.28, -0.23, 0], [0.23, 2.28, 0], [0, 0, 1.71]]}, {"site": "C", "mean": 2.37, "tensor": [[3.38, 0.15, 0], [-0.15, 3.38, 0], [0, 0, 0.34]]}, {"site": "O", "mean": -1.56, "tensor": [[-1.41, 0.45, 0.23], [0.53, -2.43, 0.09], [0.2, 0.1, -0.83]]}], "infrared_active_frequencies_cm-1": [142, 159, 243, 276, 354, 356, 723, 849, 1093, 1412], "permittivity_that_each_adds": [1.09, 0.62, 0.34, 0.06, 0.94, 0.3, 0.01, 0.03, 0.0, 0.48], "other_optical_frequencies_cm-1": [191, 220, 315, 356, 722, 853, 1093, 1447], "highest_polar_longitudinal_frequency_cm-1": 1571}, "ground_state": {"method": "r²SCAN+U", "program": "dft", "energy_above_hull_meV_per_atom": 15, "magnetic_order": "ferromagnetic", "kind_of_order_is_decided_in_this_method": false}, "notes_on_the_results": {"notes": ["Of the 3.86 that the ions add to the mean permittivity, 1.09 comes from the vibration at 142 cm⁻¹ (kinetic energy 67% O and 29% Ca), 0.94 from that at 354 cm⁻¹ (44% O and 44% V) and 0.62 from that at 159 cm⁻¹ (72% O and 18% Ca). The polar vibrations' mean frequency, weighted by what each adds and taken over inverse squares, is 202 cm⁻¹.", "The lowest optical vibration's kinetic energy is 67% O and 29% Ca, and the highest one's 74% C and 26% O.", "The structure's symmetry forbids piezoelectricity.", "For comparison, the crystal was relaxed again and calculated wholly in PBEsol, with a U of 2.4 eV on V. Its volume there is 1.1% smaller. Its gap on the k-mesh is then 2.49 eV. That gives a mean electronic permittivity of 3.28 and a static one of 7.22, with the lowest vibration at 144 cm⁻¹. That relaxation, and any run in PBEsol with phonons or Berry phases, count in this record's times, but not in its values.", "The remaining notes are on the crystal's structure and ground state.", "The magnetic order is undecided, since the lowest states are too close to rank with confidence.", "The gap depends on the order: in r²SCAN+U and on the same k-points, another state, with opposed spins and no net moment, has a gap that is 0.08 eV wider."]}, "run_times": {"this_property": ["r²SCAN+U finite-difference Γ-point phonons with their ground state (10 atoms, 196 k-points, spin-polarised): 71 s on 16 vCPUs (Intel Xeon).", "r²SCAN+U single point with Berry-phase polarisation (10 atoms, 6×6×6 k-mesh, spin-polarised): 8 s on 4 vCPUs (Intel Xeon).", "r²SCAN+U single point with Berry-phase polarisation, 10 runs (10 atoms, 6×6×6 k-mesh, spin-polarised): 8 to 22 s each on 16 vCPUs, summing to 2.3 min.", "HSE06 single point (10 atoms, 50 k-points, spin-polarised): 9 s on 16 vCPUs (Intel Xeon).", "HSE06 DFPT permittivity and Born charges with their ground state (10 atoms, 50 k-points, further k-points of its own for the field's response, spin-polarised): 2.3 min on 16 vCPUs (Intel Xeon).", "PBEsol+U single point, 2 runs (10 atoms, spin-polarised): 20 s (98 k-points) and 46 s (432 k-points) on 4 vCPUs (Intel Xeon).", "PBEsol+U relaxation (10 atoms, 98 k-points, spin-polarised, 6 steps): 39 s on 4 vCPUs (Intel Xeon).", "PBEsol+U single point with band energies, 2 runs (10 atoms, 432 k-points, spin-polarised): 11 s (bands at 139 k-points) and 13 s (bands at 75 k-points) on 16 vCPUs.", "PBEsol+U single point with band energies (10 atoms, 432 k-points, bands at 57 k-points, spin-polarised): 18 s on 4 vCPUs (AMD EPYC).", "PBEsol+U DFPT Γ-point phonons, permittivity and Born charges with their ground state (10 atoms, 196 k-points, further k-points of its own for the field's response, spin-polarised): 31 s on 16 vCPUs (AMD EPYC).", "Together these used 2.0 vCPU-hours."]}}